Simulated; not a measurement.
{"formula": "K3PaPu3Se8", "space_group": "R-3m", "property": "band gap", "method": {"name": "HSE06, without phonons or spin–orbit coupling", "program": "dft", "known_error": "We have no test on such magnets, and in our tests on four magnetic dioxides of actinides HSE06 missed the measured gap by 0.3 eV on average."}, "notes": ["Spin–orbit coupling, which is left out, splits a partly filled f shell, and may change this gap markedly.", "The remaining notes are on the crystal's structure and ground state.", "Few compounds of Pa have been made, so a missing competing phase is likelier than usual.", "A partly filled 5f shell has several states in r²SCAN, and a calculation can end in one that is up to 0.1 eV per atom above the lowest, with another gap and another ranking of the magnetic orders.", "The ground state's moments on protactinium and plutonium are the spins alone, without the orbital moments that spin–orbit coupling brings. The real moments on protactinium and plutonium, and their order, may be quite different, or they may vanish.", "r²SCAN puts the filled 5f levels of protactinium and plutonium too high and the empty ones too low, so the real gap may be much wider than r²SCAN's.", "r²SCAN+rVV10 can choose the wrong magnetic order, or give one to a crystal that really has none."], "caution": "The crystal's structure or ground state is in some doubt; see the notes after the results.", "values": {"band_gap_eV": 1.87, "gap_type": "direct", "valence_top_at": "Γ", "conduction_bottom_at": "Γ", "least_direct_gap_eV": 1.87, "band_gap_with_spin_orbit_eV": null}, "structure": {"cell": {"a": 8.524, "c": 22.771}, "sites": [["K", "9d", 0.5, 0, 0.5], ["Pa", "3a", 0, 0, 0], ["Pu", "9e", 0.5, 0, 0], ["Se", "6c", 0, 0, 0.2639], ["Se", "18h", 0.1627, 0.8373, 0.0685]], "relaxed_in": "r²SCAN+rVV10", "starting_structure": "a calculated one from the Alexandria database"}, "ground_state": {"method": "r²SCAN+rVV10", "program": "dft", "energy_above_hull_meV_per_atom": 11, "band_gap_eV": 0.23, "band_gap_with_spin_orbit_eV": 0.2, "magnetic_order": "ferromagnetic", "kind_of_order_is_decided_in_this_method": false}, "notes_on_the_results": {"notes": ["Both edges belong to the majority spin.", "HSE06 with spin–orbit coupling isn't set up here for magnets. The change that the coupling makes in r²SCAN+rVV10 would leave a gap of 1.84 eV, but what it does to this partly filled shell there needn't hold in HSE06.", "The remaining notes are on the crystal's structure and ground state.", "The magnetic order is undecided, since the lowest states are too close to rank with confidence."]}, "run_times": {"this_property": ["HSE06 single point with band energies, 2 runs (15 atoms, 16 k-points, bands at 3 k-points, spin-polarised): 8.2 to 9.8 min each on 16 vCPUs (Intel Xeon).", "PBEsol+U single point, 6 runs (15 atoms, 9 k-points, spin-polarised): 25 s to 6.7 min each on 4 vCPUs (Intel Xeon), summing to 25 min.", "PBEsol+U search for the lowest filling of the orbitals (15 atoms, 9 k-points, spin-polarised, light settings): 3.4 min on 4 vCPUs (Intel Xeon).", "Together these used 6.7 vCPU-hours."]}}